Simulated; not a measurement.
{"formula": "AgPuF6", "space_group": "R-3", "property": "magnetic ground state among collinear orders", "method": {"name": "r²SCAN+U (U = 1 eV on Pu)", "program": "dft", "known_error": "Our tests don't give its error for the magnetic order of a compound of Np or Pu, and it can choose the wrong order, or give one to a crystal that really has none."}, "notes": ["The moments are spins alone, and a site's is that within a sphere whose radius is about 0.4 of its atom's shortest bond.", "The values with spin–orbit coupling rest on a further run, with no atom moved and the spins started along c. All the others leave it out. A small change in an actinide's spin doesn't show that the coupling matters little.", "The moments on plutonium are the spins alone, without the orbital moment, which opposes the spin and is usually as large or larger. The real moments on plutonium, and their order, may be quite different, or they may vanish."], "caution": "Some of these results are doubtful; see the notes after them.", "structure": {"cell": {"a": 5.6, "c": 16.282}, "sites": [["Ag", "3a", 0, 0, 0], ["Pu", "3b", 0, 0, 0.5], ["F", "18f", 0.0144, 0.3872, 0.2418]], "relaxed_in": "r²SCAN+U (U = 1 eV on Pu)", "starting_structure": "a calculated one from the Alexandria database"}, "values": {"magnetic_order": "ferromagnetic", "kind_of_order_is_decided_in_this_method": false, "net_moment_μB_per_formula_unit": 3.0, "magnetisation_T": 0.24, "site_moments_μB": {"Ag": -0.12, "Pu": 2.83}, "with_spin_orbit": {"sizes_of_spin_moments_μB": {"Pu": 2.65}, "net_spin_moment_μB_per_formula_unit": 2.85}, "without_it_on_the_same_k_points": {"sizes_of_spin_moments_μB": {"Pu": 2.83}, "net_spin_moment_μB_per_formula_unit": 3.0}, "list_of_orders": [{"order": "spins opposed in none of the Pu–Pu pairs at 5.60 Å and all at 6.32 Å", "energy_meV_per_magnetic_atom": -0.2}, {"order": "spins opposed in 2/3 of the Pu–Pu pairs at 5.60 Å and 1/3 at 6.32 Å", "energy_meV_per_magnetic_atom": 0.0}, {"order": "parallel spins", "energy_meV_per_magnetic_atom": 0}, {"order": "spins opposed in 2/3 of the Pu–Pu pairs at 5.60 Å and 2/3 at 6.32 Å", "energy_meV_per_magnetic_atom": 0.5}]}, "ground_state": {"method": "r²SCAN+U", "program": "dft", "energy_above_hull_meV_per_atom": 97}, "notes_on_the_results": {"notes": ["A second start reached a lower form with another magnetic state, so the kind of order isn't decided.", "By their coarse meshes of k-points, the list's energies can be several meV off.", "The lowest orders that were compared lie within 1 meV per magnetic atom of each other, so in this method the crystal would order only below about 10 K, if at all, unless other pairs of spins couple more strongly.", "Started from a learned potential's guess instead, DFT relaxes the crystal into another form, with space group Fm-3m and 21.48 Å³ per atom, which is 3 meV per atom lower. That form is antiferromagnetic, with moments of up to 2.88 μB within atomic spheres.", "Another structure of this formula, one built by analogy with a form of AgUF₆, in space group P4_2/mcm, lies 9 meV per atom below the crystal.", "The magnetic order is undecided, since the lowest states are too close to rank with confidence. One of them has opposed spins and no net moment, and the values are for another.", "No state is clearly lower than this one, of those found from five collinear starts. The list's distances and energies, per Pu, are from rougher runs with fewer k-points, on the structure relaxed from parallel spins. With the full k-points, and relaxed only where that promised a gain, the best other state lies 0.2 meV per Pu lower. That is so slight that parallel spins are shown by convention. The gap depends on the order: in r²SCAN+U and on the same k-points, another state, with opposed spins and no net moment, has a gap that is 0.08 eV wider. The list leaves out the state without moments, which lies at +2352.", "The electrons with a U may settle in several states, and this is the lowest that a search found in this cell."]}}